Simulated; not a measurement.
{"formula": "V2H", "space_group": "C2/m", "property": "electric field gradients and quadrupole couplings", "method": {"name": "r²SCAN", "program": "dft", "known_error": "In our tests on 74 crystals, 83 quadrupole couplings of various elements lay typically 10% from the measured ones, and within 25% four times in five, though small ones can be far off."}, "notes": ["The gradients are for atoms at rest. Vzz is the tensor's principal value of largest size. A coupling is the size of eQVzz/h, for the isotope's tabulated quadrupole moment Q (Stone, IAEA, INDC(NDS)-0833, 2021).", "Our tests had no ²H.", "The remaining notes are on the crystal's structure and ground state.", "A real form can lie above another if it is made at high pressure or temperature. DFT can also misrank two forms, as r²SCAN puts rutile above anatase, and hcp Co above bcc."], "caution": "Some of these results are doubtful; see the notes after them.", "values": {"sites": {"V": {"Vzz_1e21_V_per_m2": 0.38, "asymmetry": 0.12, "Vzz_axis": "at 36° to the line to its nearest atom, an H", "isotope": "51V", "quadrupole_coupling_size_MHz": 0.482, "highest_NQR_line_MHz": 0.103}, "H": {"Vzz_1e21_V_per_m2": 1.22, "asymmetry": 0.01, "isotope": "2H", "quadrupole_coupling_size_MHz": 0.085, "highest_NQR_line_MHz": 0.064}}}, "structure": {"cell": {"a": 4.423, "b": 2.934, "c": 4.424, "beta": 97.23}, "sites": [["V", "4i", 0.2698, 0, 0.7329], ["H", "2a", 0, 0, 0]], "relaxed_in": "r²SCAN", "starting_structure": "a calculated one from the Materials Project"}, "ground_state": {"method": "r²SCAN", "program": "dft", "energy_above_hull_meV_per_atom": 9, "magnetic_order": "none"}, "notes_on_the_results": {"notes": ["By Löwdin's projections, V's d orbitals hold 4.04 electrons, and dxy + dx²−y² − (dxz + dyz)/2 − dz² is −0.02, with z along the axis of Vzz. These counts move charge from anions to cations, so they compare only between sites with like neighbours, and to about 0.03 electron. A positive imbalance makes Vzz more positive, but uneven p orbitals, which aren't counted, often outweigh it.", "At H, a coarser mesh of k-points may change the gradient by up to a quarter, or by 0.04 × 10²¹ V/m² where it is small.", "The remaining notes are on the crystal's structure and ground state.", "The crystal lies 9 meV per atom above another structure of this formula, one built by analogy with a form of Ta₂H, in space group C222."]}, "run_times": {"this_property": ["r²SCAN single point with electric field gradients, 2 runs (3 atoms): 10 s (14,415 k-points) and 21 s (37,044 k-points) on 16 vCPUs (AMD EPYC).", "r²SCAN single point (3 atoms, 7,500 k-points): 33 s on 4 vCPUs (AMD EPYC).", "Together these used 10 vCPU-minutes."]}}